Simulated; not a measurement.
{"formula": "Rb3CeF6", "space_group": "P2_1/c", "property": "Bader charges", "method": {"name": "r²SCAN+U (U = 1 eV on Ce), with Bader's analysis of the density", "program": "our DFT code", "known_error": "In our tests on over 100 crystals, our DFT code's and VASP's mean charges of an element differed by 0.01 e in the median, and by about 0.3 e at most, in perchlorates, where our DFT code's match a calculation with all the electrons."}, "notes": ["A Bader charge is not an oxidation state: in a salt it's usually smaller, and in an alloy it also counts how the atoms share the space.", "Our own script averages the atoms' charges, and gives any maximum of the density on a bond between two like atoms of a non-metal or metalloid to those atoms.", "The remaining notes are on the crystal's structure and ground state.", "In our tests on UO₂, CeO₂ and CeF₃, the gap in r²SCAN+U was about 1 to 3 eV too narrow (against the measured gaps in Chen and Kaltsoyannis, J. Phys. Chem. C 126, 11426, 2022; Lukens et al., Chemical Science, 2023; and Itoh et al., Journal of Luminescence, 2009).", "r²SCAN+U can choose the wrong magnetic order, or give one to a crystal that really has none."], "caution": "The crystal's structure or ground state is in some doubt; see the notes after the results.", "values": {"mean_charges_e": {"Rb": 0.91, "Ce": 2.29, "F": -0.83}, "mean_basin_volumes_Å3": {"Rb": 27.1, "Ce": 18.5, "F": 19.2}}, "structure": {"cell": {"a": 6.683, "b": 6.961, "c": 11.425, "beta": 124.13}, "sites": [["Rb", "2a", 0, 0, 0], ["Rb", "4e", 0.222, 0.0541, 0.7429], ["Ce", "2d", 0.5, 0, 0.5], ["F", "4e", 0.1714, 0.1791, 0.4484], ["F", "4e", 0.247, 0.7355, 0.4212], ["F", "4e", 0.3982, 0.066, 0.2752]], "relaxed_in": "r²SCAN+U (U = 1 eV on Ce)", "starting_structure": "a calculated one from the Alexandria database"}, "ground_state": {"method": "r²SCAN+U", "program": "our DFT code", "energy_above_hull_meV_per_atom": 25, "magnetic_order": "ferromagnetic", "kind_of_order_is_decided_in_this_method": false}, "notes_on_the_results": {"notes": ["The basins leave out 2% of the cell, where the density is under 0.001 electrons per bohr³.", "The remaining notes are on the crystal's structure and ground state.", "The magnetic order is undecided, since the lowest states are too close to rank with confidence."]}, "run_times": {"this_property": ["Our DFT code, r²SCAN+U single point with Bader charges (20 atoms, 100 k-points, spin-polarised): 38 s on 16 vCPUs (Intel Xeon)."]}}